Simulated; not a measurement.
{"formula": "SrCa2Pd7B2", "space_group": "R-3m", "property": "relaxed structure and formation energy", "method": {"name": "r²SCAN", "program": "dft", "known_error": "On alloys and other crystals with few anions or none in our tests, it missed measured formation enthalpies by 0.05 eV per atom and volumes by 1.5% on average. Its competing phases and elements may have used any of our builds. Put on one zero, their energies agreed within 0.13 meV per atom in nine of ten, but about one magnetic run in fifty ended in another state."}, "notes": ["A learned potential took the relaxation's first steps, and DFT finished it. No distortion of lower symmetry was looked for, except any that an order of spins or orbitals brings, so the crystal may be unstable against one.", "The hull is built from a list of measured and predicted phases of these elements, in the same method. Most of those were relaxed by a learned potential and then loosely by DFT, which in a few left the potential's cell as it was.", "In our tests the cohesive energies of 22 transition metals missed by 0.4 eV per atom on average, and a compound carries its elements' errors in proportion.", "The states at the Fermi level are averaged over about 0.1 eV.", "A label such as Pd1 counts that element's sites, in the structure's order.", "Our list of phases has no other structure of this formula, so none was compared."], "values": {"formation_energy_eV_per_atom": -0.626, "energy_above_hull_meV_per_atom": 47, "cohesive_energy_eV_per_atom": 4.55, "band_gap_eV": 0.0, "states_at_fermi_level_per_eV_per_atom": 0.22, "unenhanced_sommerfeld_coefficient_mJ_per_K2_per_mol_of_atoms": 0.52, "density_g_per_cm3": 7.65, "volume_Å3_per_atom": 16.91, "magnetic_order": "none", "dimensions_of_bonding": 3, "is_polar": false, "nearest_neighbours_Å": {"Pd–B": 2.16, "Pd–Pd": 2.76, "Sr–Pd": 3.14, "Ca–Pd": 3.21}, "neighbours": {"Sr": "12 Pd at 3.14 Å, 6 B at 3.21 Å and 2 Ca at 3.34 Å", "Ca": "12 Pd (3 at 3.21, 3 at 3.24 and 6 at 3.35 Å), 3 Ca at 3.33 Å and 1 Sr at 3.34 Å", "Pd1": "6 Pd at 2.82 Å and 6 Ca at 3.24 Å [icosahedron]", "Pd2": "2 B at 2.16 and 2.20 Å (95° apart), 6 Pd at 2.76 to 2.95 Å, 2 Sr at 3.14 Å and 3 Ca (1 at 3.21 and 2 at 3.35 Å)", "B": "6 Pd (3 at 2.16 and 3 at 2.20 Å) and 3 Sr at 3.21 Å"}, "lowest_mixture_of_other_formulas": [{"formula": "Ca2Pd6B", "space_group": "Fm-3m", "share_of_atoms": 0.536, "formation_energy_eV_per_atom": -0.699, "structure_is_from": "Alexandria"}, {"formula": "SrPd2", "space_group": "Fd-3m", "share_of_atoms": 0.196, "formation_energy_eV_per_atom": -0.661, "structure_is_from": "the Materials Project"}, {"formula": "CaPd2", "space_group": "Fd-3m", "share_of_atoms": 0.143, "formation_energy_eV_per_atom": -0.716, "structure_is_from": "the Materials Project"}, {"formula": "SrB6", "space_group": "Pm-3m", "share_of_atoms": 0.125, "formation_energy_eV_per_atom": -0.527, "structure_is_from": "the Materials Project"}], "energy_above_that_mixture_meV_per_atom": 47}, "structure": {"cell": {"a": 5.553, "c": 22.786}, "sites": [["Sr", "3a", 0, 0, 0], ["Ca", "6c", 0, 0, 0.1466], ["Pd", "3b", 0, 0, 0.5], ["Pd", "18h", 0.1659, 0.8341, 0.3981], ["B", "6c", 0, 0, 0.3318]], "relaxed_in": "r²SCAN", "before_relaxation": {"source": "a calculated one from the Open Quantum Materials Database", "space_group": "R-3m", "cell": {"a": 5.599, "c": 22.936}, "sites": [["Sr", "3a", 0, 0, 0], ["Ca", "6c", 0, 0, 0.1467], ["Pd", "3b", 0, 0, 0.5], ["Pd", "18h", 0.166, 0.834, 0.3979], ["B", "6c", 0, 0, 0.3321]]}}, "notes_on_the_results": {"notes": ["The formation energy is relative to fcc Sr (ferromagnetic in r²SCAN, unlike the real metal; the moments lower that metal by about 8 meV per Sr atom), fcc Ca, fcc Pd (ferromagnetic in r²SCAN, unlike the real metal; the moments lower that metal by about 10 meV per Pd atom) and α-rhombohedral B.", "No lower state came from starting with parallel spins."]}, "run_times": {"relaxation_and_ground_state": ["The learned potential PET-MAD, first guess at the structure, which DFT may not use (12 atoms): 11 s on 4 vCPUs (AMD EPYC).", "r²SCAN single point, 5 runs (12 atoms): from 11 s (196 k-points, light settings) to 22 s (500 k-points) on 4 vCPUs (AMD EPYC), summing to 74 s.", "r²SCAN relaxation (12 atoms, 196 k-points, 5 steps): 12 s on 16 vCPUs (AMD EPYC).", "r²SCAN single point with band energies (12 atoms, 245 k-points, bands at 150 k-points): 17 s on 16 vCPUs (AMD EPYC).", "Together these used 13 vCPU-minutes."]}}